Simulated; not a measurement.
{"formula": "La2ScAu3Al4", "space_group": "P-4m2", "property": "relaxed structure and formation energy", "method": {"name": "r²SCAN", "program": "our DFT code", "known_error": "On alloys and other crystals with few anions or none in our tests, it missed measured formation enthalpies by 0.05 eV per atom and volumes by 1.5% on average. Its competing phases and elements may have used any of our builds. Put on one zero, their energies agreed within 0.13 meV per atom in nine of ten, but about one magnetic run in fifty ended in another state."}, "notes": ["A learned potential took the relaxation's first steps, and DFT finished it. No distortion of lower symmetry was looked for, except any that an order of spins or orbitals brings, so the crystal may be unstable against one.", "The values with spin–orbit coupling rest on a further run, with no atom moved. All the others leave it out. In our tests on six compounds, our DFT code and VASP differed by 0.01 eV per atom on average in the coupling's effect on the formation energy.", "The hull is built from a list of measured and predicted phases of these elements, in the same method. Most of those were relaxed by a learned potential and then loosely by DFT, which in a few left the potential's cell as it was.", "In our tests the cohesive energies of 22 transition metals missed by 0.4 eV per atom on average, and a compound carries its elements' errors in proportion.", "The states at the Fermi level are averaged over about 0.1 eV.", "A label such as Au1 counts that element's sites, in the structure's order.", "The formation energy is relative to double hcp La, hcp Sc (ferromagnetic in r²SCAN, unlike the real metal; the moments lower that metal by about 40 meV per Sc atom), fcc Au and fcc Al.", "Our list of phases has no other structure of this formula, so none was compared."], "values": {"formation_energy_eV_per_atom": -0.729, "energy_above_hull_meV_per_atom": 67, "cohesive_energy_eV_per_atom": 4.38, "band_gap_eV": 0.0, "states_at_fermi_level_per_eV_per_atom": 0.65, "unenhanced_sommerfeld_coefficient_mJ_per_K2_per_mol_of_atoms": 1.53, "density_g_per_cm3": 7.83, "volume_Å3_per_atom": 21.66, "magnetic_order": "none", "formation_energy_with_spin_orbit_eV_per_atom": -0.76, "band_gap_with_spin_orbit_eV": 0.0, "states_at_fermi_level_with_spin_orbit_per_eV_per_atom": 0.62, "dimensions_of_bonding": 3, "is_polar": false, "nearest_neighbours_Å": {"Au–Al": 2.55, "Sc–Al": 2.79, "La–Al": 3.31}, "neighbours": {"La": "8 Al (4 at 3.31 and 4 at 3.50 Å), 6 Au (4 at 3.35 and 2 at 3.68 Å) and 2 Sc at 3.68 Å", "Sc": "4 Al at 2.79 Å, 4 Au at 3.08 Å and 4 La at 3.68 Å [distorted cuboctahedron]", "Au1": "4 Al at 2.79 Å, 4 Sc at 3.08 Å and 4 La at 3.68 Å [distorted cuboctahedron]", "Au2": "5 Al (1 at 2.55 and 4 at 2.60 Å) and 4 La at 3.35 Å", "Al1 and Al2": "4 Au at 2.60 Å, 4 Al at 3.08 Å and 4 La at 3.50 Å [distorted cuboctahedron]", "Al3": "3 Au (1 at 2.55 and 2 at 2.79 Å), 2 Sc at 2.79 Å and 4 La at 3.31 Å"}, "lowest_mixture_of_other_formulas": [{"formula": "LaAuAl", "space_group": "Imm2", "share_of_atoms": 0.45, "formation_energy_eV_per_atom": -0.818, "structure_is_from": "OQMD"}, {"formula": "ScAuAl", "space_group": "P-62c", "share_of_atoms": 0.3, "formation_energy_eV_per_atom": -0.824, "structure_is_from": "the Materials Project"}, {"formula": "LaAuAl3", "space_group": "I4mm", "share_of_atoms": 0.25, "formation_energy_eV_per_atom": -0.721, "structure_is_from": "the Materials Project"}], "energy_above_that_mixture_meV_per_atom": 67}, "structure": {"cell": {"a": 4.357, "c": 11.41}, "sites": [["La", "2g", 0, 0.5, 0.2597], ["Sc", "1a", 0, 0, 0], ["Au", "1b", 0.5, 0.5, 0], ["Au", "2g", 0, 0.5, 0.624], ["Al", "1c", 0.5, 0.5, 0.5], ["Al", "1d", 0, 0, 0.5], ["Al", "2g", 0, 0.5, 0.8472]], "relaxed_in": "r²SCAN", "before_relaxation": {"source": "a calculated one from the Alexandria database", "space_group": "P-4m2", "cell": {"a": 4.372, "c": 11.458}, "sites": [["La", "2g", 0, 0.5, 0.2592], ["Sc", "1a", 0, 0, 0], ["Au", "1b", 0.5, 0.5, 0], ["Au", "2g", 0, 0.5, 0.6246], ["Al", "1c", 0.5, 0.5, 0.5], ["Al", "1d", 0, 0, 0.5], ["Al", "2g", 0, 0.5, 0.847]]}}, "notes_on_the_results": {"notes": ["No lower state came from starting with parallel or opposed spins."]}, "run_times": {"relaxation_and_ground_state": ["The learned potential PET-MAD, first guess at the structure, which DFT may not use (10 atoms): 12 s on 4 vCPUs (AMD EPYC).", "Our DFT code, r²SCAN single point, 8 runs: from 11 s (10 atoms, 144 k-points, light settings) to 50 s (20 atoms, 72 k-points, spin-polarised, light settings) on 4 vCPUs (AMD EPYC), summing to 3.8 min.", "Our DFT code, r²SCAN single point (20 atoms, 72 k-points, spin-polarised, light settings): 27 s on 16 vCPUs (AMD EPYC).", "Our DFT code, r²SCAN relaxation (10 atoms, 196 k-points, 5 steps): 12 s on 16 vCPUs (AMD EPYC).", "Our DFT code, r²SCAN single point with band energies (10 atoms, 196 k-points, bands at 121 k-points): 21 s on 16 vCPUs (AMD EPYC).", "Our DFT code, r²SCAN single point with density of states (10 atoms, 147 k-points, 1,176-point k-mesh for the density of states): 7 s on 16 vCPUs (AMD EPYC).", "Our DFT code, r²SCAN+SOC single point with density of states (10 atoms, 147 k-points, 1,176-point k-mesh for the density of states): 31 s on 16 vCPUs (AMD EPYC).", "Together these used 42 vCPU-minutes."]}}